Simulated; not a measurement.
{"formula": "La3Mg3Pt2Au", "space_group": "P-62m", "property": "Bader charges", "method": {"name": "r²SCAN, with Bader's analysis of the density", "program": "our DFT code", "known_error": "In our tests on over 100 crystals, our DFT code's and VASP's mean charges of an element differed by 0.01 e in the median, and by about 0.3 e at most, in perchlorates, where our DFT code's match a calculation with all the electrons."}, "notes": ["A Bader charge is not an oxidation state: in a salt it's usually smaller, and in an alloy it also counts how the atoms share the space.", "Our own script averages the atoms' charges, and gives any maximum of the density on a bond between two like atoms of a non-metal or metalloid to those atoms.", "Electrons between the atoms, as in an electride, count as an atom's unless the density has a maximum there.", "The values leave out spin–orbit coupling."], "values": {"mean_charges_e": {"La": 1.37, "Mg": 1.33, "Pt": -2.46, "Au": -3.18}, "mean_basin_volumes_Å3": {"La": 23.6, "Mg": 8.7, "Pt": 37.3, "Au": 44.9}}, "structure": {"cell": {"a": 7.726, "c": 4.18}, "sites": [["La", "3f", 0.4213, 0, 0], ["Mg", "3g", 0.7611, 0, 0.5], ["Pt", "2d", "1/3", "2/3", 0.5], ["Au", "1a", 0, 0, 0]], "relaxed_in": "r²SCAN", "starting_structure": "a calculated one from the Open Quantum Materials Database"}, "ground_state": {"method": "r²SCAN", "program": "our DFT code", "energy_above_hull_meV_per_atom": 0, "magnetic_order": "none"}, "run_times": {"this_property": ["Our DFT code, r²SCAN single point with Bader charges (9 atoms, 588 k-points): 39 s on 4 vCPUs (AMD EPYC)."]}}